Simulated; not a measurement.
{"film": "amorphous Ga–Zn oxide (Ga:Zn = 2:1)", "defect": "an oxygen vacancy", "series": "Oxygen vacancies in amorphous Ga–Zn oxide (Ga:Zn = 2:1), from site to site", "method": "Plane-wave PAW DFT in our DFT code, at the one k-point (¼, ¼, ¼) and at the film's own fixed lattice. r²SCAN found the structures, with the middle of a smooth cutoff at 330 eV in the searches and then at 540 eV. HSE06, DD-PBE0 and HISS are single points at those structures, at 510 eV. DD-PBE0 has 1/ε∞ = 0.313 of exact exchange, by the film's calculated ε∞, and HISS is a double range-separated hybrid. An even number of electrons was relaxed without spin, and then tested for a lower magnetic state in r²SCAN, but in the hybrids only at saddles with a narrow gap. \"HSE06, relaxed\" is no single point, but has each structure converged again in HSE06. At each charge DFT relaxed starting structures about the site, and for a full shell that stayed there a learned potential proposed more. The lowest form at the site was taken, which needn't be the lowest in the cell. Where hops were searched, it then settled, step by step, into any lower minimum that it reaches with its electrons kept, either over less than 0.2 eV or, if that minimum is no hop away, by a way no higher than its lowest hop. Values are for the settled form unless they say otherwise. A vacancy lies at that O site of the perfect film which is left over when all O are matched to those by the least movement, so it can move while trapped electrons stay on some of the same metals. An ionised one often settles at another site, and its main level then includes that move. Annealing, which wasn't done, would let an ionised one find lower sites and the glass close up further about it, and so raise its levels. A formation energy has the Fermi level at the conduction edge, counts O from ½O₂ and H from ½H₂ at rest, and has Kumagai and Oba's correction for a charge's images. A level (q/q′) is the Fermi level at which those charges tie. Levels are counted from the same method's conduction edge in the perfect cell, with its atoms at rest, so a negative one is in the gap and a positive one in the band. That edge is at Γ, from a 2×2×2 mesh. Electrons that spread over more than a quarter of the atoms are the band's, and give no value. Atoms' shares and charges, lengths and harmonic wavenumbers are r²SCAN's. A free energy adds the ideal gas and three modes for each atom that comes or goes, and no other change in the film's vibrations or edges. To see whether the glass itself had relaxed, each full shell's form was undone, with any missing O put back in the best of up to 25 holes. A form one hop away wasn't, and may include such a gain. It's the end of one of the lowest few hops, and others may end lower. In, Ga and Zn count as bonded to O within 2.65, 2.35 and 2.5 Å, and to H within 2.45, 2.2 and 2.25. A bond to O is broken or made if it passes that by 0.15 Å on both sides. Coordinates are in Å from the O, the vacant site, the H or the middle of two H.", "film's_making": "The film is modelled by 8 cubic, periodic and stoichiometric cells of 168 atoms, with no surface and no hydrogen of their own. A learned potential cooled each from a melt, at 10 K/ps from 1,900 to 700 K, at no pressure. r²SCAN relaxed the cells to zero pressure, though a cube keeps a shear stress of about 1 GPa, and aged them: it put a vacancy (neutral, and +2) or a proton at each O, or a hydride beside each metal atom, relaxed, undid that and relaxed again, and kept any form that was over 0.04 eV lower with no O–O or metal–metal bond. A wider search can still find lower ones. A sputtered or ALD film isn't made so, and its structure may differ.", "known_errors": "At 34 sites r²SCAN's search was repeated with twice the effort and another seed. Of their 60 forms, 49 kept their energy within 0.05 eV. Seven came out lower, by up to 0.4 eV (about 30% of r²SCAN's gap), and four higher, by up to 0.75. Forms in five compositions were relaxed again in cells eight times as large, in r²SCAN at the lower cutoff and with no new search. Some bare vacancies then gave their electrons to the band, and fell by 0.4 to 1.5 eV (30% of r²SCAN's gap or more), so the small cell can hold forms that a film wouldn't. They were all three neutral ones whose filled level lay within 0.3 eV of the conduction edge, three of 13 from there to 0.7, and seven of nine at +1 within 0.6, but none of 13 deeper forms. With electrons kept at the defect, 39 levels moved by 0.05 eV (root mean square; 4% of that gap), and 81 formation energies by 0.06, but 20 others, in which more than five atoms move over 0.5 Å, by 0.18 (15%). At the same structures, 16 r²SCAN levels differed in VASP by 0.04 eV, and 40 formation energies by 0.07 (root mean squares; 3 and 5% of the gap). From each method's conduction edge, 29 levels lay on average 0.57 eV higher in r²SCAN than in the RPA with G₀W₀'s edge, and 0.40 higher in HSE06 (19 and 14% of G₀W₀'s gap). DD-PBE0's and HISS's differed from the RPA's by 2 and 5% of it (root mean squares), though their gaps are 17% wider. Where the ionised vacancy barely stays at its site, how far it settles depends on the search. ", "lab_check": "We found no measured thermodynamic level or formation energy of this defect in an amorphous film, so those and their trends with composition are unchecked. In crystalline ZnO, each method makes the vacancy deep, with no stable +1 charge, as is observed. Its filled level's depth there was 32% (1.0 eV) less than its absorption peak's energy in HSE06, which misses our bar of 0.8 eV, and 9 to 11% less in DD-PBE0 and HISS. With no bar set, 53 neutral vacancies' filled levels in amorphous InGaZnO₄ were compared with the mean optical depths of states in two sorts of transistor, which were put down to vacancies only by comparison with DFT. On average HSE06's were 17 and 31% too shallow, DD-PBE0's 36 and 13% too deep, and HISS's within 15%. HSE06's gap of amorphous InGaZnO₄ is 21% under measured ones, and DD-PBE0's and HISS's are 8 to 9% over.", "cell": {"atoms": "Ga48 Zn24 O96", "side_Å": 12.84, "film's_density_g/cm³": 5.08}, "site": "cell 6, site 79 (Ga3), an O that was chosen at random, apart from its cell's others", "that_O_in_the_perfect_film": {"its_metals_(and_how_many_O_each_has)": "Ga at 1.87 Å (4 O), Ga at 1.90 Å (4 O), Ga at 1.94 Å (4 O)", "Bader_charge_e": -1.31, "electron's_potential_energy_over_the_mean_at_O_eV": -0.77, "atoms_within_3.5_Å_xyz": "O 0.00 0.00 0.00; Ga 0.23 1.78 -0.54; Ga 1.59 -0.95 -0.40; Ga -0.93 -0.46 1.63; O 0.58 -0.93 2.51; O 1.97 1.70 -1.07; O 2.80 -0.63 0.95; O 0.13 2.91 0.94; O -2.26 -1.66 1.26; O -3.05 0.58 -0.57; O -1.61 -2.00 -1.86; O -0.95 2.48 -1.72; O -1.59 1.03 2.61; O 2.35 -0.71 -2.15; Zn -2.96 -1.44 -0.59; O 1.74 -2.75 -0.81; Ga 1.88 0.38 2.91"}, "cell's_gap_eV": {"r²SCAN": 2.04, "HSE06": 3.28, "DD-PBE0": 4.63, "HISS": 4.24, "HSE06, relaxed": 3.31}, "calculated_static_permittivity_in_the_correction": 10.4, "charges": [{"charge": "+2", "starting_structures": "29, of which 6 went to another place or bonding", "has_settled_at_another_O_site": {"its_metals_(and_how_many_O_each_has)": "Ga at 1.84 Å (4 O), Ga at 1.87 Å (4 O), Zn at 2.10 Å (4 O)", "Bader_charge_e": -1.28, "electron's_potential_energy_over_the_mean_at_O_eV": 0.32}, "from_the_chosen_site_Å": 4.25, "film's_change": {"furthest_move": "O by 2.66 Å", "move_over_0.5_Å": "4 O, 1 Ga and 1 Zn", "bonds_broken": "1 Ga–O and 2 Zn–O", "bonds_made": "3 Ga–O"}, "atoms_within_3.5_Å_xyz": "O -0.71 -1.35 -0.71; Ga -1.41 -0.79 1.01; Ga 1.06 -1.47 -1.11; O -0.30 0.03 2.18; Zn 1.26 1.15 1.81; O 2.32 -0.31 1.19; O 2.28 -0.15 -1.43; O -0.81 1.30 -2.87; O -1.27 -2.48 1.75; O -2.92 -0.22 -1.59; O -3.07 -0.13 1.33; Ga -2.00 -1.71 -2.13; O 1.73 -2.92 -0.05; Ga 3.40 0.65 -0.02", "formation_energy_eV": {"r²SCAN": 4.5, "HSE06": 4.91, "DD-PBE0": 6.1, "HISS": 5.99, "HSE06, relaxed": 4.93}, "of_which_the_images'_correction_in_r²SCAN_eV": 0.56, "a_lower_form_one_hop_away": {"hop": "the vacancy moves", "barrier_in_r²SCAN_eV": 0.73, "formation_energy_eV": {"r²SCAN": 3.7, "HSE06": 4.05, "DD-PBE0": 5.22, "HISS": 5.04, "HSE06, relaxed": 4.08}}, "formation_energy_at_the_chosen_site,_before_it_settles_eV": {"r²SCAN": 5.1, "HSE06": 5.56, "DD-PBE0": 6.81, "HISS": 6.8, "HSE06, relaxed": 5.59}}, {"charge": "+1", "starting_structures": "6, of which 1 gave electrons to the conduction band", "trapped_electrons": {"of_the_highest_filled_level": "Ga with 3 O has 21% (and gains 0.35 e), Ga with 4 O has 19% (and gains 0.30 e)", "closest_of_those_metals": "Ga–Ga at 2.74 Å, against 3.05 in the perfect film"}, "film's_change": {"furthest_move": "O by 1.48 Å", "move_over_0.5_Å": "9 O, 3 Ga and 1 Zn", "bonds_broken": "2 Ga–O and 2 Zn–O", "bonds_made": "6 Ga–O"}, "trapped_electrons'_Kohn–Sham_level_eV": {"r²SCAN": -1.17, "HSE06": -1.89, "DD-PBE0": -3.09, "HISS": -2.55, "HSE06, relaxed": -1.82}, "formation_energy_eV": {"r²SCAN": 5.59, "HSE06": 5.86, "DD-PBE0": 6.64, "HISS": 6.91, "HSE06, relaxed": 5.88}, "of_which_the_images'_correction_in_r²SCAN_eV": 0.07}, {"charge": "0", "starting_structures": "28", "trapped_electrons": {"of_the_highest_filled_level": "Ga with 3 O has 20% (and gains 0.61 e), Ga with 3 O has 19% (and gains 0.60 e)", "closest_of_those_metals": "Ga–Ga at 2.39 Å, against 3.05 in the perfect film"}, "film's_change": {"furthest_move": "O by 1.52 Å", "move_over_0.5_Å": "6 O and 3 Ga", "bonds_broken": "1 Ga–O and 1 Zn–O", "bonds_made": "5 Ga–O"}, "atoms_within_3.5_Å_xyz": "Ga 0.37 1.10 -0.70; Ga 1.54 -0.98 -0.50; O -0.04 2.32 0.67; O 0.50 -0.75 2.39; Ga -1.29 -0.53 2.30; O -0.54 1.70 -2.24; O -2.82 0.63 -0.47; O 2.09 1.77 -1.06; O 2.86 -0.78 0.81; O -2.24 -1.69 1.27; O -1.59 -2.07 -1.81; Zn -2.88 -1.39 -0.56; O 1.73 -2.77 -0.97; O 2.58 -0.71 -2.22; Ga 1.75 0.51 2.98; Ga -2.37 1.65 -1.98", "trapped_electrons'_Kohn–Sham_level_eV": {"r²SCAN": -1.5, "HSE06": -2.3, "DD-PBE0": -3.5, "HISS": -2.98, "HSE06, relaxed": -2.31}, "formation_energy_eV": {"r²SCAN": 4.32, "HSE06": 4.23, "DD-PBE0": 4.4, "HISS": 4.76, "HSE06, relaxed": 4.23}, "a_lower_form_one_hop_away": {"hop": "the vacancy moves", "barrier_in_r²SCAN_eV": 1.58, "formation_energy_eV": {"r²SCAN": 3.85, "HSE06": 3.67, "DD-PBE0": 3.81, "HISS": 4.1, "HSE06, relaxed": 3.67}}}], "level_(+2/0)_from_the_conduction_edge_eV": {"r²SCAN": -0.09, "HSE06": -0.34, "DD-PBE0": -0.85, "HISS": -0.61, "HSE06, relaxed": -0.35}, "that_level_with_the_lower_forms_one_hop_away_eV": {"r²SCAN": 0.07, "HSE06": -0.19, "DD-PBE0": -0.71, "HISS": -0.47, "HSE06, relaxed": -0.21}, "stable_charge_at_the_conduction_edge,_before_any_hop": {"r²SCAN": "0", "HSE06": "0", "DD-PBE0": "0", "HISS": "0", "HSE06, relaxed": "0"}, "those_methods_agree_on_it": true, "levels_with_every_charge_at_the_chosen_site_eV": {"(+2/0)": {"r²SCAN": -0.39, "HSE06": -0.66, "DD-PBE0": -1.21, "HISS": -1.02, "HSE06, relaxed": -0.68}, "(+2/+1)": {"r²SCAN": 0.49, "HSE06": 0.31, "DD-PBE0": -0.17, "HISS": 0.12, "HSE06, relaxed": 0.29}, "(+1/0)": {"r²SCAN": -1.28, "HSE06": -1.63, "DD-PBE0": -2.24, "HISS": -2.15, "HSE06, relaxed": -1.65}}, "correlation_energy_U_there,_the_second_electron's_level_less_the_first's_eV": {"r²SCAN": -1.77, "HSE06": -1.93, "DD-PBE0": -2.07, "HISS": -2.26, "HSE06, relaxed": -1.94}, "notes": ["In r²SCAN, the other charge is the stable one after that hop."], "note_on_the_runs": "A run of rough relaxations has up to four, with the time of all and the steps of the longest.", "run_times": ["rough r²SCAN relaxations of a search, in our DFT code, 52 runs (167 to 168 atoms): 83 to 3,006 s each on 4 vCPUs (AMD EPYC, Intel Xeon).", "relaxations with a learned potential, and not DFT, 2 runs (167 atoms): 6 to 7 s each on one shared H100.", "r²SCAN relaxation and single point, in our DFT code, 5 runs (167 to 168 atoms): 210 to 1,384 s each on 8 vCPUs (AMD EPYC, Intel Xeon).", "single points in HSE06, DD-PBE0, HISS, with the search for lower states, in our DFT code, 5 runs (167 to 168 atoms): 37 to 138 s each on one H100.", "HSE06 relaxation and single point, in our DFT code, 5 runs (167 to 168 atoms): 20 to 74 s each on one H100.", "the molecule O₂ in each method, in our DFT code (2 atoms): 43 s on one H200.", "r²SCAN force constants by finite differences, in our DFT code (168 atoms): 172 s on 8 vCPUs (AMD EPYC).", "single points in r²SCAN, HSE06, DD-PBE0, HISS, with the search for lower states, in our DFT code (168 atoms): 120 s on one H100.", "single points in HSE06, with the search for lower states, in our DFT code (168 atoms): 36 s on one H100."]}